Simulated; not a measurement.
{"formula": "CaCoGa6", "space_group": "P4/mmm", "property": "relaxed structure and formation energy", "method": {"name": "r²SCAN", "program": "dft", "known_error": "On alloys and other crystals with few anions or none in our tests, it missed measured formation enthalpies by 0.05 eV per atom and volumes by 1.5% on average. Its competing phases and elements may have used any of our builds. Put on one zero, their energies agreed within 0.13 meV per atom in nine of ten, but about one magnetic run in fifty ended in another state."}, "notes": ["The hull is built from a list of measured and predicted phases of these elements, in the same method. Most of those were relaxed by a learned potential and then loosely by DFT, which in a few left the potential's cell as it was.", "In our tests the cohesive energies of 22 transition metals missed by 0.4 eV per atom on average, and a compound carries its elements' errors in proportion.", "The states at the Fermi level are averaged over about 0.1 eV.", "A label such as Ga1 counts that element's sites, in the structure's order.", "The formation energy is relative to fcc Ca, ferromagnetic fcc Co (lower in r²SCAN than its usual form) and α-Ga.", "Our list of phases has no other structure of this formula, so none was compared.", "r²SCAN puts the magnetic metals Cr, Fe and Co too low in energy beside many of their compounds, so one that has been made can seem unstable, most of all where that element is among its competing phases. In our tests, the formation energies of CoSb, Co₂P, Zr₂Co, HfCo₂, FeGe, FeSi and Cr₃Si lay about 0.1 to 0.2 eV per atom above measured ones, but those of Pt's alloys with Cr or Fe (CrPt₃, FePt, FePt₃ and Fe₃Pt) lay about as far below."], "structure": {"cell": {"a": 4.118, "c": 8.288}, "sites": [["Ca", "1a", 0, 0, 0], ["Co", "1b", 0, 0, 0.5], ["Ga", "2h", 0.5, 0.5, 0.1464], ["Ga", "4i", 0, 0.5, 0.3406]], "relaxed_in": "r²SCAN", "before_relaxation": {"source": "a calculated one from the Alexandria database", "space_group": "P4/mmm", "cell": {"a": 4.189, "c": 8.291}, "sites": [["Ca", "1a", 0, 0, 0], ["Co", "1b", 0, 0, 0.5], ["Ga", "2h", 0.5, 0.5, 0.147], ["Ga", "4i", 0, 0.5, 0.3401]]}}, "values": {"formation_energy_eV_per_atom": -0.307, "energy_above_hull_meV_per_atom": 33, "cohesive_energy_eV_per_atom": 3.29, "band_gap_eV": 0.0, "states_at_fermi_level_per_eV_per_atom": 0.35, "unenhanced_sommerfeld_coefficient_mJ_per_K2_per_mol_of_atoms": 0.81, "density_g_per_cm3": 6.11, "volume_Å3_per_atom": 17.57, "magnetic_order": "none", "dimensions_of_bonding": 3, "is_polar": false, "nearest_neighbours_Å": {"Ga–Ga": 2.43, "Co–Ga": 2.45, "Ca–Ga": 3.15}, "neighbours": {"Ca": "16 Ga (8 at 3.15 and 8 at 3.49 Å)", "Co": "8 Ga at 2.45 Å [cube]", "Ga1": "5 Ga (1 at 2.43 and 4 at 2.61 Å) and 4 Ca at 3.15 Å", "Ga2": "2 Co at 2.45 Å, 7 Ga (2 at 2.61, 1 at 2.64 and 4 at 2.91 Å) and 2 Ca at 3.49 Å"}, "lowest_mixture_of_other_formulas": [{"formula": "CaGa4", "space_group": "I4/mmm", "share_of_atoms": 0.625, "formation_energy_eV_per_atom": -0.422, "structure_is_from": "the Materials Project"}, {"formula": "CoGa2", "space_group": "P4/mmm", "share_of_atoms": 0.375, "formation_energy_eV_per_atom": -0.204, "structure_is_by_analogy": true}], "energy_above_that_mixture_meV_per_atom": 33}, "notes_on_the_results": {"notes": ["DFT reaches this structure both by itself and after a learned potential has taken the relaxation's first steps. No distortion of lower symmetry was looked for, except any that an order of spins or orbitals brings, so the crystal may be unstable against one.", "No lower state came from starting with parallel or opposed spins."]}, "run_times": {"relaxation_and_ground_state": ["The learned potential PET-OMat, first guess at the structure, which DFT may not use (8 atoms): 8 s on 4 vCPUs (AMD EPYC).", "r²SCAN single point, 11 runs: from 7 s (8 atoms, 216 k-points, light settings) to 24 s (16 atoms, 147 k-points, spin-polarised, light settings) on 4 vCPUs (AMD EPYC), summing to 2.6 min.", "r²SCAN single point (16 atoms, 144 k-points, spin-polarised, light settings): 11 s on 16 vCPUs (AMD EPYC).", "r²SCAN relaxation, 3 runs (8 atoms): from 12 s (100 k-points, 5 steps) to 22 s (294 k-points, 7 steps) on 4 vCPUs (AMD EPYC), summing to 47 s.", "r²SCAN single point with band energies (8 atoms, 294 k-points, bands at 160 k-points): 15 s on 4 vCPUs (AMD EPYC).", "Together these used 18 vCPU-minutes."]}}